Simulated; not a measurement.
{"formula": "YBiSn2O7", "space_group": "Imma", "property": "band gap", "method": {"name": "HSE06, without phonons or spin–orbit coupling, but for the values that name the coupling", "program": "dft", "known_error": "In our tests on 56 compounds of Tl, Pb or Bi, HSE06 without spin–orbit coupling missed the measured gap by 0.5 eV on average, and was usually too wide."}, "notes": ["The change that spin–orbit coupling makes to the gap is from HSE06 made self-consistent with it.", "In our tests on 16 gaps under 4 eV, HSE06 with the coupling was 0.2 eV narrower than measured on average, and it can be 1 eV narrower in an ionic crystal.", "Coordinates of k are in the reciprocal axes of the conventional cell."], "structure": {"cell": {"a": 7.397, "b": 7.455, "c": 10.526}, "sites": [["Y", "4a", 0, 0, 0], ["Bi", "4c", 0.25, 0.25, 0.25], ["Sn", "4b", 0, 0, 0.5], ["Sn", "4d", 0.25, 0.25, 0.75], ["O", "4e", 0, 0.25, 0.1158], ["O", "4e", 0, 0.25, 0.4172], ["O", "4e", 0, 0.25, 0.8344], ["O", "16j", 0.2123, 0.0432, 0.6226]], "relaxed_in": "r²SCAN", "starting_structure": "a calculated one from the Materials Project"}, "values": {"band_gap_eV": 4.18, "gap_type": "direct", "valence_top_at": "zone-boundary point k = (0, 0, 1)", "conduction_bottom_at": "zone-boundary point k = (0, 0, 1)", "least_direct_gap_eV": 4.18, "band_gap_with_spin_orbit_eV": 3.67, "least_direct_gap_with_spin_orbit_eV": 3.67}, "ground_state": {"method": "r²SCAN", "program": "dft", "energy_above_hull_meV_per_atom": 9, "band_gap_eV": 3.49, "band_gap_with_spin_orbit_eV": 2.99, "magnetic_order": "none"}, "run_times": {"this_property": ["HSE06 single point with band energies (22 atoms, 16 k-points, bands at 4 k-points): 18 s on 16 vCPUs (AMD EPYC).", "HSE06 single point (22 atoms, 16 k-points): 13 s on 16 vCPUs (AMD EPYC).", "HSE06+SOC single point (22 atoms, 16 k-points): 95 s on 16 vCPUs (AMD EPYC).", "Together these used 34 vCPU-minutes."]}}